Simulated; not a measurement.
{"formula": "LaYGa2", "space_group": "Amm2", "property": "electric field gradients and quadrupole couplings", "method": {"name": "r²SCAN", "program": "dft", "known_error": "In our tests on 74 crystals, 83 quadrupole couplings of various elements lay typically 10% from the measured ones, and within 25% four times in five, though small ones can be far off."}, "notes": ["The gradients are for atoms at rest. Vzz is the tensor's principal value of largest size. A coupling is the size of eQVzz/h, for the isotope's tabulated quadrupole moment Q (Stone, IAEA, INDC(NDS)-0833, 2021). A site's number counts its element's sites in the structure's order."], "caution": "Some of these results are doubtful; see the notes after them.", "values": {"sites": {"La": {"Vzz_1e21_V_per_m2": -2.8, "asymmetry": 0.76, "isotope": "139La", "quadrupole_coupling_size_MHz": 13.9, "highest_NQR_line_MHz": 2.8}, "Y": {"Vzz_1e21_V_per_m2": -2.1, "asymmetry": 0.4}, "Ga1": {"Vzz_1e21_V_per_m2": 2.85, "asymmetry": 0.94, "Vzz_axis": "along a", "isotope": "69Ga", "quadrupole_coupling_size_MHz": 11.8, "highest_NQR_line_MHz": 6.71}, "Ga2": {"Vzz_1e21_V_per_m2": -4.12, "asymmetry": 0.58, "Vzz_axis": "along b", "isotope": "69Ga", "quadrupole_coupling_size_MHz": 17.0, "highest_NQR_line_MHz": 8.98}}}, "structure": {"cell": {"a": 4.156, "b": 4.465, "c": 11.285}, "sites": [["La", "2a", 0, 0, 0], ["Y", "2b", 0.5, 0, 0.2732], ["Ga", "2a", 0, 0, 0.7169], ["Ga", "2b", 0.5, 0, 0.5758]], "relaxed_in": "r²SCAN", "starting_structure": "a calculated one from the Open Quantum Materials Database"}, "ground_state": {"method": "r²SCAN", "program": "dft", "energy_above_hull_meV_per_atom": 20, "magnetic_order": "none"}, "notes_on_the_results": {"notes": ["By Löwdin's projections, Ga1's p orbital along the axis of Vzz holds 0.75 electrons, and the two across it 0.89 each on average; Ga2's p orbital along the axis of Vzz holds 0.88 electrons, and the two across it 0.79 each on average. These counts move charge from anions to cations, so they compare only between sites with like neighbours, and to about 0.03 electron. In our tests an imbalance of under 0.2 electron followed the gradient poorly.", "At La and Y, a coarser mesh of k-points may change the gradient by up to a quarter, or by 0.04 × 10²¹ V/m² where it is small.", "Where the asymmetry is near 1, Vzz's sign and axis say little."]}, "run_times": {"this_property": ["r²SCAN single point with electric field gradients, 2 runs (4 atoms): 24 s (3,840 k-points) and 52 s (10,240 k-points) on 16 vCPUs (AMD EPYC).", "r²SCAN single point (4 atoms, 2,048 k-points): 67 s on 4 vCPUs (AMD EPYC).", "Together these used 25 vCPU-minutes."]}}